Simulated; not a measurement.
{"formula": "In6GaBi4", "space_group": "P-6m2", "property": "Bader charges", "method": {"name": "r²SCAN+rVV10, with Bader's analysis of the density", "program": "our DFT code", "known_error": "In our tests on over 100 crystals, our DFT code's and VASP's mean charges of an element differed by 0.01 e in the median, and by about 0.3 e at most, in perchlorates, where our DFT code's match a calculation with all the electrons."}, "notes": ["Sites are numbered by element in the order of the structure's list, and are given only where an element's atoms differ by 0.05 e or more.", "A Bader charge is not an oxidation state: in a salt it's usually smaller, and in an alloy it also counts how the atoms share the space.", "Our own script averages the atoms' charges, and gives any maximum of the density on a bond between two like atoms of a non-metal or metalloid to those atoms.", "Electrons between the atoms, as in an electride, count as an atom's unless the density has a maximum there.", "The values leave out spin–orbit coupling."], "caution": "The crystal's structure or ground state is in some doubt; see the notes after the results.", "structure": {"cell": {"a": 10.672, "c": 3.226}, "sites": [["In", "3j", 0.5002, 0.4998, 0], ["In", "3k", 0.1414, 0.8586, 0.5], ["Ga", "1a", 0, 0, 0], ["Bi", "1c", "1/3", "2/3", 0], ["Bi", "3k", 0.8072, 0.1928, 0.5]], "relaxed_in": "r²SCAN+rVV10", "starting_structure": "a calculated one from the Alexandria database"}, "values": {"mean_charges_e": {"In": 0.14, "Ga": -0.05, "Bi": -0.19}, "charges_of_unlike_sites_e": {"In1": 0.18, "In2": 0.1, "Bi1": -0.15, "Bi2": -0.21}, "mean_basin_volumes_Å3": {"In": 26.7, "Ga": 22.7, "Bi": 33.8}}, "ground_state": {"method": "r²SCAN+rVV10", "program": "our DFT code", "energy_above_hull_meV_per_atom": 143, "magnetic_order": "none"}, "notes_on_the_results": {"notes": ["The remaining notes are on the crystal's structure and ground state.", "The crystal's relaxation moved far from the starting structure."]}, "run_times": {"this_property": ["Our DFT code, r²SCAN+rVV10 single point with Bader charges (11 atoms, 375 k-points): 81 s on 4 vCPUs (Intel Xeon)."]}}